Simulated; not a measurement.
{"formula": "Ru2GeSi", "space_group": "P4/mmm", "property": "plasma frequency and Fermi velocity", "method": {"name": "r²SCAN", "program": "The DFT code and BoltzTraP2 26.3.1", "known_error": "In our tests on 28 metals, its plasma frequencies missed the measured ones by 13% in the median and were mostly too high, most of all in the magnets Fe and FeSn, at 1.7 and 2.6 times the measured."}, "notes": ["BoltzTraP2 interpolated the bands from 6072 irreducible k-points. The sums over the Fermi surface are at 300 K, without spin–orbit coupling. The plasma frequency is Drude's, unscreened. All electrons are taken to have one mean free path λ, which isn't calculated. Correlations that make electrons heavier are left out."], "values": {"plasma_frequency_eV": 5.87, "rms_fermi_velocity_1e5_m_per_s": 10.8, "resistivity_times_mean_free_path_1e-16_ohm_m2": 16.0, "lowest_plasma_frequency_eV": 5.26, "highest_plasma_frequency_eV": 6.15, "resistivity_times_mean_free_path_along_best_axis_1e-16_ohm_m2": 14.7, "resistivity_times_mean_free_path_along_worst_axis_1e-16_ohm_m2": 19.5}, "structure": {"cell": {"a": 2.957, "c": 5.946}, "sites": [["Ru", "2g", 0, 0, 0.2589], ["Ge", "1c", 0.5, 0.5, 0], ["Si", "1d", 0.5, 0.5, 0.5]], "relaxed_in": "r²SCAN", "starting_structure": "a calculated one from the Alexandria database"}, "ground_state": {"method": "r²SCAN", "program": "dft", "energy_above_hull_meV_per_atom": 42, "magnetic_order": "none"}, "notes_on_the_results": {"notes": ["The plasma frequency is 6.15 eV in the ab plane and 5.26 along c, with a root mean square of 5.87. On their own k-mesh, these sums have 0.15 states per eV and atom at the Fermi level.", "The resistivity times λ is 14.7 × 10⁻¹⁶ Ω m² in the ab plane and 19.5 along c, with a harmonic mean of 16.0."]}, "run_times": {"this_property": ["r²SCAN single point with band energies, 7 runs (4 atoms, 968 k-points): from 8 s (bands at 140 k-points) to 15 s (bands at 858 k-points) on 4 vCPUs (AMD EPYC), summing to 71 s.", "r²SCAN single point with band energies, 4 runs (4 atoms, 968 k-points): from 8 s to 9 s (both of those: bands at 2,024 k-points) on 16 vCPUs (AMD EPYC), summing to 34 s.", "BoltzTraP2, band interpolation and Boltzmann transport, 4 runs (4 atoms, 5 bands): from 11 s (140 irreducible k-points) to 46 s (2,208 irreducible k-points) on 4 vCPUs (AMD EPYC), summing to 83 s.", "BoltzTraP2, band interpolation and Boltzmann transport (4 atoms, 5 bands, 6,072 irreducible k-points): 3.5 min on 32 vCPUs (AMD EPYC).", "Together these used 2.2 vCPU-hours."]}}